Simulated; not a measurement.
{"formula": "V2CrIr9", "space_group": "P4/mmm", "property": "plasma frequency and Fermi velocity", "method": {"name": "r²SCAN", "program": "The DFT code and BoltzTraP2 26.3.1", "known_error": "In our tests on 28 metals, its plasma frequencies missed the measured ones by 13% in the median and were mostly too high, most of all in the magnets Fe and FeSn, at 1.7 and 2.6 times the measured."}, "notes": ["BoltzTraP2 interpolated the bands from 5325 irreducible k-points. The sums over the Fermi surface are at 300 K, without spin–orbit coupling. The plasma frequency is Drude's, unscreened. All electrons are taken to have one mean free path λ, which isn't calculated. Correlations that make electrons heavier are left out.", "These are the figures of the magnetic order that is given, and can change much with that order.", "The remaining notes are on the crystal's structure and ground state.", "r²SCAN puts the magnetic metals Cr, Fe and Co too low in energy beside many of their compounds, so one that has been made can seem unstable, most of all where that element is among its competing phases.", "r²SCAN can give a metal moments that are too large, or that the real one lacks, and can choose the wrong order."], "values": {"plasma_frequency_eV": 5.18, "rms_fermi_velocity_1e5_m_per_s": 4.7, "resistivity_times_mean_free_path_1e-16_ohm_m2": 9.95, "lowest_plasma_frequency_eV": 4.94, "highest_plasma_frequency_eV": 5.3, "resistivity_times_mean_free_path_along_best_axis_1e-16_ohm_m2": 9.6, "resistivity_times_mean_free_path_along_worst_axis_1e-16_ohm_m2": 10.7, "spin_polarisation_of_current_percent": 3}, "structure": {"cell": {"a": 3.811, "c": 11.424}, "sites": [["V", "2g", 0, 0, 0.3317], ["Cr", "1a", 0, 0, 0], ["Ir", "1c", 0.5, 0.5, 0], ["Ir", "2e", 0, 0.5, 0.5], ["Ir", "2h", 0.5, 0.5, 0.3338], ["Ir", "4i", 0, 0.5, 0.1682]], "relaxed_in": "r²SCAN", "starting_structure": "a calculated one from the Alexandria database"}, "ground_state": {"method": "r²SCAN", "program": "dft", "energy_above_hull_meV_per_atom": 19, "magnetic_order": "ferromagnetic"}, "notes_on_the_results": {"notes": ["The plasma frequency is 5.30 eV in the ab plane and 4.94 along c, with a root mean square of 5.18.", "The resistivity times λ is 9.60 × 10⁻¹⁶ Ω m² in the ab plane and 10.7 along c, with a harmonic mean of 9.95.", "The mean plasma frequency is 3.72 eV for the majority spin and 3.61 eV for the minority spin, which add in squares. In these sums the two spins have 0.45 and 0.20 states per eV and atom, with root-mean-square velocities of 4.05 and 5.91 × 10⁵ m/s. With one relaxation time, the current's spin polarisation is 3%, in favour of the majority spin."]}, "run_times": {"this_property": ["r²SCAN single point with band energies, 28 runs (12 atoms, 648 k-points, spin-polarised): from 14 s (bands at 56 k-points) to 1.9 min (bands at 320 k-points) on 16 vCPUs, summing to 18 min.", "BoltzTraP2, band interpolation and Boltzmann transport, 5 runs (12 atoms, 32 bands): from 7 s (56 irreducible k-points) to 49 s (1,944 irreducible k-points) on 4 vCPUs (Intel Xeon), summing to 1.7 min.", "BoltzTraP2, band interpolation and Boltzmann transport (12 atoms, 32 bands, 5,325 irreducible k-points): 4.0 min on 32 vCPUs (AMD EPYC).", "Together these used 7.0 vCPU-hours."]}}